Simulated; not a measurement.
{"formula": "Cu4AuAl", "space_group": "C2/m", "property": "optical response and colour of a metal", "method": {"name": "r²SCAN", "program": "dft", "known_error": "In our tests on 21 metals, its reflectance near 633 nm missed the measured one by 4 percentage points in the median, but by 19 to 28 in copper, TiN and AuAl₂, and in an earlier test by 38 in VN."}, "notes": ["The spectrum is that of independent particles, without local fields or spin–orbit coupling. The free electrons' damping isn't calculated, but taken as 0.1 eV. The transitions between bands are smeared by 0.1 eV, and their lifetimes, which would smooth peaks and dips, are left out.", "A reflectance is a flat surface's at normal incidence, and the colour is that of its mirror reflection in daylight. They and ε are means over polarisations. The film is free-standing and has that mean ε, and the sunlight is AM1.5G. The sphere is far smaller than the wavelength, and a value for a range is a mean over photon energy.", "r²SCAN puts the filled d bands of Cu too high, so any transitions from them begin too low, in a true metal by some tenths of an eV.", "The lowest plasmon is taken as the first energy at which ε₁ rises through zero with an ε₂ under 2, or under 5 if that zero is sharp. The strongest peak of energy loss can lie far higher. Over 8 eV ε₁ often grazes zero, so the plasmon can be many eV wide, and another zero could have counted. Its energy hasn't been tested against measurement."], "values": {"unscreened_plasma_energy_of_free_electrons_eV": 8.16, "least_unscreened_plasma_energy_over_polarisations_eV": 7.93, "polarisation_of_plasmon_and_onset": "none, as they are those of the mean ε", "lowest_plasmon_eV": 11.58, "interband_onset_eV": null, "reflectance_percent": {"450 nm": 50, "550 nm": 62, "633 nm": 80, "650 nm": 82}, "permittivity_at_633_nm": {"ε1": -13, "ε2": 6.1}, "interband_ε2": {"0.5 eV": 55, "0.75 eV": 33, "1 eV": 19, "1.25 eV": 11, "1.5 eV": 7.1, "2 eV": 5.3, "3 eV": 9.1, "5 eV": 5.1}, "plasmonic_quality_−ε1/ε2_at_633_nm": 2.1, "colour_CIELAB": {"L*": 84, "a*": 8, "b*": 13, "C*": 15}, "sunlight_absorbed_by_an_opaque_piece_percent": 22, "daylight_through_a_10_nm_film_percent": 44, "width_of_hyperbolic_range_eV": 0.0, "absorption_of_a_small_sphere_in_water_um2_per_um3": {"400 to 700 nm": 26, "700 to 1350 nm": 1.6}, "mean_interband_ε2_from_800_to_2500_nm": 22}, "structure": {"cell": {"a": 4.595, "b": 7.928, "c": 4.555, "beta": 110.13}, "sites": [["Cu", "4g", 0, 0.3336, 0], ["Cu", "4h", 0, 0.1752, 0.5], ["Au", "2a", 0, 0, 0], ["Al", "2d", 0, 0.5, 0.5]], "relaxed_in": "r²SCAN", "starting_structure": "a calculated one from the Alexandria database"}, "ground_state": {"method": "r²SCAN", "program": "dft", "energy_above_hull_meV_per_atom": 24, "magnetic_order": "none"}, "notes_on_the_results": {"notes": ["The free electrons' plasma energy is 8.16 eV (8.5 at 37° from c, 8.1 at 16° from a and 7.9 along b). With the transitions between bands, the lowest plasmon lies at 11.58 eV, where the mean ε₁ rises through zero and ε₂, with the free electrons' part, is 2.0.", "Up to 8 eV, the mean ε₂ of the transitions between bands has a local peak of 9.1 at 3.0 eV. It is already over 1 at 0.3 eV, the lowest energy that is looked at, so no onset is given. A clear window, in which it stays under 1 just above the plasmon, is looked for only where the plasmon lies under 5 eV.", "The absorption of a small sphere of it in water has no strong, clear peak between 0.5 and 5 eV, but rises to 91 μm² per μm³ by 5 eV. The sphere's plasmon needs ε₁ near −3.5 and a small ε₂.", "The remaining notes are on the crystal's structure and ground state.", "Another structure of this formula, one from Alexandria in space group C2/m too but with its atoms arranged differently, lies 7 meV per atom below the crystal."]}, "run_times": {"this_property": ["r²SCAN single point with independent-particle optics (6 atoms, 900 k-points, 77 bands, k·p interpolation between the k-points): 1.8 min on 4 vCPUs (AMD EPYC)."]}}